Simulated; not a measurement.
{"formula": "Y4GeO8", "space_group": "Pnma", "property": "point defect", "of": {"defect": "interstitial H"}, "method": {"name": "DD-RSH-CAM supercell at one k-point, with the atoms held where r²SCAN left them after a search in PBEsol, and corrected for its size", "program": "VASP 6.6.1, with our DFT code for the band gap and the permittivities, and pydefect 0.10.1 for the correction", "known_error": "Hydrogen's levels were 0.13 eV from measured ones on average in eight semiconductors, though in wide gaps it came out deep where a shallow state is also seen."}, "notes": ["Charges from +1 to −1 were calculated, in a supercell of 104 atoms whose images lie 8.9 Å apart. There, at one mean-value k-point, away from Γ, VASP relaxed eleven defect structures with PBEsol, and then, with r²SCAN, the best at each charge that the defect held. A relaxation stops, often at its first step in the second functional, once it is predicted to gain under 4 meV more in the first or 8 meV in the second, and that gain is counted. One that runs out of steps may have up to 50 meV left. The size correction (after Kumagai and Oba) uses a static permittivity of 11.3 to 15.3 by axis.", "VASP then ran DD-RSH-CAM on four of the defect's structures and on the perfect cell, with the atoms held. Those are the states that were stable in r²SCAN or might become so, and the hybrid hasn't tested any other charge. The valence-band top is the perfect cell's highest level, moved by r²SCAN's step from its k-point to the true top, and the gap of 6.4 eV is DD-RSH-CAM's by our DFT code. DD-RSH-CAM's share of exact exchange falls from 100% at short range to 27% at long range, which is the inverse of the crystal's electronic permittivity, and is half way between at 0.3 Å.", "The exact exchange is cut off at 6.9 Å, the radius of a sphere of the supercell's volume, but the nearest images lie only 8.9 Å apart. A bond's or an ion's electrons spread over an Å or two, so they partly exchange with their own copies, which lowers the valence band, and can put a level in DD-RSH-CAM too high in the gap by perhaps 0.2 eV.", "Only its likeliest places were calculated, so a lower one may have been missed.", "The remaining notes are on the crystal's structure and ground state.", "The gap in r²SCAN is typically 20 to 30% too narrow, by our tests."], "caution": "Some of these results are doubtful; see the notes after them.", "structure": {"cell": {"a": 18.201, "b": 7.098, "c": 5.438}, "sites": [["Y", "4c", 0.0202, 0.25, 0.0251], ["Y", "4c", 0.2157, 0.25, 0.0289], ["Y", "8d", 0.0975, 0.0067, 0.531], ["Ge", "4c", 0.3205, 0.25, 0.491], ["O", "4c", 0.1215, 0.25, 0.2767], ["O", "4c", 0.1214, 0.25, 0.7764], ["O", "4c", 0.3356, 0.25, 0.8132], ["O", "4c", 0.4016, 0.25, 0.3114], ["O", "8d", 0.0095, 0.5258, 0.2575], ["O", "8d", 0.2261, 0.5557, 0.8645]], "relaxed_in": "r²SCAN", "starting_structure": "a guess, made by putting other elements into another crystal's structure, and relaxing or resizing it with learned potentials"}, "values": {"stable_charges": null, "transition_levels": null}, "ground_state": {"method": "r²SCAN", "program": "our DFT code", "energy_above_hull_meV_per_atom": 0, "magnetic_order": "none"}, "notes_on_the_results": {"notes": ["Its levels in DD-RSH-CAM aren't settled, since the exact exchange reaches too far for a supercell of this shape.", "Counting from the valence-band top, the study from r²SCAN's energies, in HSE06's gap of 5.0 eV, has (+1/−1) at 2.99 eV. That puts (+1/−1) 2.01 eV below HSE06's conduction-band bottom.", "These further numbers aren't settled. By DD-RSH-CAM's own states, at +1, 0 and −1, (+1/−1) lies 2.18 eV below the conduction-band bottom, and the metastable (+1/0) lies 1.21 eV below the conduction-band bottom."]}, "run_times": {"this_property": ["Our DFT code, r²SCAN DFPT permittivity and Born charges with their ground state (52 atoms, 16 k-points, further k-points of its own for the field's response): 83 s on 16 vCPUs (AMD EPYC).", "Our DFT code, RPA@r²SCAN dielectric matrix at one q-point with its ground state (52 atoms, 2 k-points, 2,931 empty bands, 100 eV screening cutoff): 5.6 min on 16 vCPUs (Intel Xeon).", "Our DFT code, DD-RSH-CAM single point (52 atoms, 12 k-points): 1.9 min on 32 vCPUs (AMD EPYC).", "Our DFT code, DD-RSH-CAM's screened stand-in single point with band energies (52 atoms, 12 k-points, bands at 1 k-point): 6.2 min on 32 vCPUs (Intel Xeon).", "Our DFT code, r²SCAN single point (52 atoms, 16 k-points): 28 s on 4 vCPUs (Intel Xeon).", "Our DFT code, HSE06 single point with band energies (52 atoms, 12 k-points, bands at 1 k-point): 2.0 min on 32 vCPUs (AMD EPYC).", "Our DFT code, r²SCAN single point with band energies (52 atoms, 24 k-points, bands at 4 k-points): 14 s on 16 vCPUs (AMD EPYC).", "Our DFT code, r²SCAN DFPT Γ-point phonons, permittivity and Born charges with their ground state (52 atoms, 16 k-points, further k-points of its own for the field's response): 5.3 min on 16 vCPUs (Intel Xeon).", "pydefect, finite-size charge corrections, 20 runs: 2 to 10 s each on 4 vCPUs (AMD EPYC), summing to 72 s.", "Its runs, timed or not, include those on the perfect crystal, and the semilocal search for the defect's structures."]}}